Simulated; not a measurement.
{"material": "YSb on Ge(111)", "family": "metallic compounds on silicon and germanium", "design": {"semiconductor": "Ge", "face": "(111)", "contact": "YSb"}, "name": "YSb on Ge(111)", "semiconductor": "Ge", "semiconductor_face": "(111)", "contact": "YSb", "contact_structure": "rock salt", "contact_space_group": "Fm-3m", "spin": "none, so any magnetic order is left out", "terminating_element": null, "segregated_element": null, "method": "Periodic cells of alternating semiconductor and contact, each with two interfaces and its own orientation of the contact, which takes the strain. The learned potential PET-MAD chose each cell's endings and arrangement. Our DFT code then relaxed all but the semiconductor's middle in r²SCAN (PAW, 480 eV). A barrier joins r²SCAN's Fermi level to the bulk's HSE06 band edges through the electrostatic potential in that middle, with spin–orbit coupling in the valence edge. It and the interface energy are means of the cell's two interfaces. The interface energy is against the bulk semiconductor and the strained contact, whose strain energy is the learned potential's, at the chemical potentials given, which are in the middle of any range that is left free, and against the pure element for any added atoms. That with no reservoir has each cell at the potentials that favour it least, of those that the two crystals allow. A relaxation has settled once its forces are under 0.12 eV/Å and the next step promises under 0.03 eV, or once they are under 0.35 eV/Å and two steps have gained under 0.03 eV.", "check_against_measurements": {"summary": "This method failed its comparison with measurements on such contacts. Against published barriers of 12 compound contacts on Si and Ge, half of them sputtered nitrides and most with one reading, it was 0.30 eV off (root mean square). The difference between two contacts was 0.36 eV off, which is worse than the 0.26 eV of predicting none, and had the right sign in only 7 of 18 pairs that differ by 0.2 eV or more. Three of the nitrides, including the worst miss, had an amorphous layer at the interface, which the calculation lacks, but it fails without them too. SiGe and interface energies are unchecked. So these values are this method's, and aren't known to be a real contact's.", "properties": {}}, "known_limit": "In the comparison with measurements, six of the seven contacts on Ge whose electron barriers were calculated under 0.35 eV measure 0.49 to 0.60 eV. So a low calculated electron barrier on Ge, or a high one for holes, is probably not a real contact's.", "notes": ["with one cell, the barrier is that of the arrangement found, and another search could give a different one", "every interface is clean and at 0 K; the search lets the outer 3 to 4 Å of each crystal mix, which for a reactive metal can take up most or all of the contact, as that may be only 11 Å thick", "the search is short and can miss the lowest arrangement, and the barriers have no image lowering or band bending", "the k-mesh is shifted to leave out the zone's centre, so states at a band's very edge aren't sampled; a negative barrier means that the Fermi level lies in the band, and its size is rough", "VASP supplied the band edges' small steps from the k-mesh to the true extrema, and the spin–orbit shift"], "electron_barrier_eV": 0.62, "hole_barrier_eV": 0.04, "hse06_band_gap_eV": 0.65, "interface_energy_J_per_m2": 0.47, "interface_energy_with_no_reservoir_J_per_m2": 1.08, "values_are": "means over the cells", "cells_without_a_result": 0, "barrier_standard_error_eV": 0.14, "barrier_standard_error_is": "from the 0.14 eV by which such a contact's cells usually scatter", "chemical_potentials_against_the_elements_eV": {"Ge": 0.0, "Y": -1.42, "Sb": -1.42}, "cells": [{"contact_face": "(111)", "contact_strains_percent": [5.5, 5.5], "area_angstrom2": 55.8, "formula": "Ge64Sb12Y15", "electron_barrier_eV": 0.62, "hole_barrier_eV": 0.04, "interface_energy_J_per_m2": 0.47, "k_mesh": [4, 4, 1], "largest_force_eV_per_angstrom": 0.024, "relaxation_settled": true, "thickest_mixed_layer_angstrom": 0.0, "contact_atoms": 27, "contact_atoms_over_3.6_angstrom_from_the_semiconductors": 21, "structure_from_the_learned_potential": {"lattice_angstrom": [[8.027, 0.0, 0.0], [-4.013, 6.951, 0.0], [3.332, -3.472, 42.071]], "species": ["Sb", "Sb", "Sb", "Y", "Y", "Y", "Ge", "Ge", "Ge", "Ge", "Ge", "Ge", "Ge", "Ge", "Ge", "Ge", "Ge", "Ge", "Ge", "Ge", "Ge", "Ge", "Ge", "Ge", "Ge", "Ge", "Ge", "Ge", "Ge", "Ge", "Ge", "Ge", "Ge", "Ge", "Ge", "Ge", "Ge", "Ge", "Ge", "Ge", "Ge", "Ge", "Ge", "Ge", "Ge", "Ge", "Ge", "Ge", "Ge", "Ge", "Ge", "Ge", "Ge", "Ge", "Ge", "Ge", "Ge", "Ge", "Ge", "Ge", "Ge", "Ge", "Ge", "Ge", "Ge", "Ge", "Ge", "Ge", "Ge", "Ge", "Y", "Y", "Y", "Sb", "Sb", "Sb", "Y", "Y", "Y", "Sb", "Sb", "Sb", "Y", "Y", "Y", "Sb", "Sb", "Sb", "Y", "Y", "Y"], "cartesian_positions_angstrom": [[1.401, 4.702, -15.883], [5.283, 2.352, -15.886], [-2.653, 6.887, -15.883], [0.008, 2.331, -14.698], [4.02, 0.012, -14.119], [4.028, 4.642, -14.004], [-1.941, 5.72, -12.079], [2.052, 5.876, -12.081], [3.929, 2.311, -12.079], [0.009, 2.317, -11.897], [1.979, 3.538, -11.094], [5.994, 3.417, -11.095], [-3.935, 6.952, -11.097], [0.011, 6.954, -11.046], [2.028, 3.504, -8.628], [-3.989, 6.923, -8.63], [5.994, 3.474, -8.629], [0.006, 6.952, -8.583], [6.05, 1.158, -7.798], [-0.007, 4.614, -7.798], [2.001, 1.179, -7.798], [4.019, 4.634, -7.764], [2.007, 1.158, -5.325], [0.0, 4.634, -5.325], [6.02, 1.158, -5.325], [4.013, 4.634, -5.325], [4.013, 2.317, -4.506], [2.007, 5.793, -4.506], [0.0, 2.317, -4.506], [-2.007, 5.793, -4.506], [4.013, 2.317, -2.048], [2.007, 5.793, -2.048], [0.0, 2.317, -2.048], [-2.007, 5.793, -2.048], [-2.007, 3.476, -1.229], [-4.013, 6.951, -1.229], [2.007, 3.476, -1.229], [0.0, 6.951, -1.229], [6.02, 3.476, 1.229], [4.013, 6.951, 1.229], [2.007, 3.476, 1.229], [0.0, 6.951, 1.229], [0.0, 4.634, 2.048], [2.007, 1.158, 2.048], [4.013, 4.634, 2.048], [6.02, 1.158, 2.048], [0.0, 4.634, 4.506], [2.007, 1.158, 4.506], [4.013, 4.634, 4.506], [6.02, 1.158, 4.506], [2.007, 5.793, 5.325], [4.013, 2.317, 5.325], [-2.007, 5.793, 5.325], [0.0, 2.317, 5.325], [2.002, 5.793, 7.763], [0.005, 2.297, 7.798], [-1.999, 5.814, 7.798], [3.986, 2.318, 7.798], [-2.012, 3.477, 8.586], [1.984, 3.502, 8.624], [3.992, 6.923, 8.626], [0.028, 6.953, 8.628], [6.009, 3.475, 11.051], [1.926, 3.474, 11.089], [4.036, 6.89, 11.092], [4.037, 0.06, 11.095], [1.993, 1.156, 11.895], [-0.06, 4.708, 12.078], [3.961, 4.549, 12.077], [6.099, 1.166, 12.081], [1.995, 5.795, 14.013], [-2.014, 3.483, 14.123], [2.0, 1.171, 14.698], [4.616, 5.752, 15.886], [4.747, 1.15, 15.888], [0.638, 3.561, 15.893], [-0.667, 5.79, 17.657], [-0.691, 1.169, 17.658], [3.351, 3.5, 17.658], [-2.016, 3.486, 19.321], [2.002, 5.805, 19.315], [1.998, 1.176, 19.322], [4.661, 1.156, 21.034], [0.664, 3.488, 21.035], [-3.328, 5.818, 21.034], [-0.674, 5.805, 22.753], [-0.678, 1.173, 22.761], [3.34, 3.493, 22.753], [-2.019, 3.474, 24.412], [2.02, 5.804, 24.411], [1.999, 1.19, 24.414]]}, "structure_relaxed_in_r2scan": {"lattice_angstrom": [[8.027, 0.0, 0.0], [-4.013, 6.951, 0.0], [3.328, -3.467, 42.062]], "species": ["Sb", "Sb", "Sb", "Y", "Y", "Y", "Ge", "Ge", "Ge", "Ge", "Ge", "Ge", "Ge", "Ge", "Ge", "Ge", "Ge", "Ge", "Ge", "Ge", "Ge", "Ge", "Ge", "Ge", "Ge", "Ge", "Ge", "Ge", "Ge", "Ge", "Ge", "Ge", "Ge", "Ge", "Ge", "Ge", "Ge", "Ge", "Ge", "Ge", "Ge", "Ge", "Ge", "Ge", "Ge", "Ge", "Ge", "Ge", "Ge", "Ge", "Ge", "Ge", "Ge", "Ge", "Ge", "Ge", "Ge", "Ge", "Ge", "Ge", "Ge", "Ge", "Ge", "Ge", "Ge", "Ge", "Ge", "Ge", "Ge", "Ge", "Y", "Y", "Y", "Sb", "Sb", "Sb", "Y", "Y", "Y", "Sb", "Sb", "Sb", "Y", "Y", "Y", "Sb", "Sb", "Sb", "Y", "Y", "Y"], "cartesian_positions_angstrom": [[1.395, 4.678, -15.882], [5.282, 2.322, -15.884], [-2.645, 6.874, -15.877], [0.001, 2.311, -14.711], [4.016, -0.014, -14.141], [4.037, 4.614, -13.954], [-1.937, 5.72, -12.045], [2.062, 5.862, -12.036], [3.952, 2.296, -12.035], [0.031, 2.332, -11.905], [2.006, 3.524, -11.07], [6.01, 3.424, -11.075], [-3.934, 6.962, -11.087], [0.02, 6.939, -11.034], [2.027, 3.507, -8.61], [-3.975, 6.928, -8.622], [5.996, 3.463, -8.615], [0.012, 6.946, -8.565], [6.054, 1.15, -7.799], [-0.011, 4.612, -7.797], [2.01, 1.182, -7.8], [4.022, 4.637, -7.766], [2.007, 1.158, -5.325], [0.0, 4.634, -5.325], [6.02, 1.158, -5.325], [4.013, 4.634, -5.325], [4.013, 2.317, -4.506], [2.007, 5.793, -4.506], [0.0, 2.317, -4.506], [-2.007, 5.793, -4.506], [4.013, 2.317, -2.048], [2.007, 5.793, -2.048], [0.0, 2.317, -2.048], [-2.007, 5.793, -2.048], [-2.007, 3.476, -1.229], [-4.013, 6.951, -1.229], [2.007, 3.476, -1.229], [0.0, 6.951, -1.229], [6.02, 3.476, 1.229], [4.013, 6.951, 1.229], [2.007, 3.476, 1.229], [0.0, 6.951, 1.229], [0.0, 4.634, 2.048], [2.007, 1.158, 2.048], [4.013, 4.634, 2.048], [6.02, 1.158, 2.048], [0.0, 4.634, 4.506], [2.007, 1.158, 4.506], [4.013, 4.634, 4.506], [6.02, 1.158, 4.506], [2.007, 5.793, 5.325], [4.013, 2.317, 5.325], [-2.007, 5.793, 5.325], [0.0, 2.317, 5.325], [2.001, 5.788, 7.766], [-0.001, 2.292, 7.8], [-1.993, 5.814, 7.797], [3.983, 2.324, 7.799], [-2.015, 3.481, 8.569], [1.972, 3.496, 8.624], [3.995, 6.918, 8.614], [0.027, 6.962, 8.618], [6.004, 3.488, 11.038], [1.932, 3.46, 11.089], [4.015, 6.901, 11.075], [4.028, 0.049, 11.078], [1.98, 1.138, 11.91], [-0.062, 4.703, 12.049], [3.959, 4.562, 12.041], [6.083, 1.182, 12.038], [1.987, 5.823, 13.959], [-2.007, 3.499, 14.146], [2.011, 1.181, 14.716], [4.632, 5.763, 15.886], [4.756, 1.166, 15.892], [0.643, 3.567, 15.885], [-0.676, 5.808, 17.667], [-0.669, 1.166, 17.667], [3.338, 3.498, 17.67], [-2.01, 3.486, 19.319], [1.999, 5.808, 19.319], [2.003, 1.174, 19.341], [4.673, 1.172, 21.031], [0.664, 3.487, 21.034], [-3.347, 5.804, 21.038], [-0.676, 5.8, 22.728], [-0.672, 1.168, 22.75], [3.337, 3.488, 22.751], [-2.012, 3.478, 24.4], [1.997, 5.809, 24.402], [2.002, 1.165, 24.402]]}}], "notes_on_the_results": {"notes": ["the search could add or remove atoms at the chemical potentials given, as if from a reservoir, and the interface energy includes what that gained; had the two crystals been their only source, with pure elements left over, the same cells would give 1.08 J/m², or less if those elements reacted in turn"]}, "run_times": ["structure search with the learned potential PET-MAD (91 atoms): 506 s on 16 vCPUs (AMD EPYC).", "r²SCAN relaxation in our DFT code (91 atoms): 57 s on 16 vCPUs (AMD EPYC).", "r²SCAN single point in our DFT code (91 atoms): 1,010 s on 16 vCPUs (Intel Xeon)."]}